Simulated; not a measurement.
{"formula": "Tl3InU2Se6", "space_group": "C2/m", "property": "band gap", "method": {"name": "HSE06, without phonons or spin–orbit coupling", "program": "dft", "known_error": "In our tests HSE06 left no gap in two magnets that are measured to have one of about 1 eV or more."}, "notes": ["The calculation keeps the crystal's symmetry, so it could miss a gap that needs orbitals or charges to order, or atoms to pair.", "The remaining notes are on the crystal's structure and ground state.", "A partly filled 5f shell has several states in r²SCAN, and a calculation can end in one that is up to 0.1 eV per atom above the lowest, with another gap and another ranking of the magnetic orders.", "The ground state's moments on uranium are the spins alone, without the orbital moments that spin–orbit coupling brings. The real moments on uranium, and their order, may be quite different, or they may vanish.", "r²SCAN puts the filled 5f levels of uranium too high and the empty ones too low, which can close a gap.", "r²SCAN+rVV10 can give a metal moments that are too large, or that the real one lacks, and can choose the wrong order."], "caution": "The crystal's structure or ground state is in some doubt; see the notes after the results.", "structure": {"cell": {"a": 19.61, "b": 4.112, "c": 9.156, "beta": 109.36}, "sites": [["Tl", "2a", 0, 0, 0], ["Tl", "4i", 0.3356, 0, 0.6618], ["In", "2c", 0, 0, 0.5], ["U", "4i", 0.3337, 0, 0.1652], ["Se", "4i", 0.1577, 0, 0.6077], ["Se", "4i", 0.1748, 0, 0.0641], ["Se", "4i", 0.4908, 0, 0.2786]], "relaxed_in": "r²SCAN+rVV10", "starting_structure": "a calculated one from the Alexandria database"}, "values": {"band_gap_eV": 0.0}, "ground_state": {"method": "r²SCAN+rVV10", "program": "dft", "energy_above_hull_meV_per_atom": 36, "band_gap_eV": 0.0, "band_gap_with_spin_orbit_eV": 0.0, "magnetic_order": "antiferromagnetic", "kind_of_order_is_decided_in_this_method": false}, "notes_on_the_results": {"notes": ["The remaining notes are on the crystal's structure and ground state.", "The crystal's relaxation moved far from the starting structure.", "The magnetic order is undecided, since the lowest states are too close to rank with confidence."]}, "run_times": {"this_property": ["HSE06 single point with band energies, 2 runs (24 atoms, 18 k-points, bands at 14 k-points, spin-polarised): 35 to 41 min each on 32 vCPUs (Intel Xeon).", "PBEsol+U single point, 3 runs (24 atoms, 6 k-points, spin-polarised): 21 s to 8.1 min each on 4 vCPUs, summing to 8.9 min.", "PBEsol+U search for the lowest filling of the orbitals (24 atoms, 6 k-points, spin-polarised, light settings): 9.5 min on 4 vCPUs (Intel Xeon).", "HSE06 single point with band energies, with its SCF unconverged, 4 runs (24 atoms, 18 k-points, bands at 14 k-points, spin-polarised): 2.8 to 11 min each on 32 vCPUs, summing to 29 min.", "Together these used 57 vCPU-hours."]}}